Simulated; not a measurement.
{"formula": "FePdAs", "space_group": "P2_1/m", "property": "plasma frequency and Fermi velocity", "method": {"name": "r²SCAN", "program": "The DFT code and BoltzTraP2 26.3.1", "known_error": "In our tests on 28 metals, its plasma frequencies missed the measured ones by 13% in the median and were mostly too high, most of all in the magnets Fe and FeSn, at 1.7 and 2.6 times the measured."}, "notes": ["BoltzTraP2 interpolated the bands from 854 irreducible k-points. The sums over the Fermi surface are at 300 K, without spin–orbit coupling. The plasma frequency is Drude's, unscreened. All electrons are taken to have one mean free path λ, which isn't calculated. Correlations that make electrons heavier are left out.", "These are the figures of the magnetic order that is given, and can change much with that order.", "The remaining notes are on the crystal's structure and ground state.", "r²SCAN puts the magnetic metals Cr, Fe and Co too low in energy beside many of their compounds, so one that has been made can seem unstable, most of all where that element is among its competing phases.", "In square sheets of Fe in tetrahedra, r²SCAN gives moments that are too large, and often a gap. Real crystals with such sheets are mostly metals, with smaller moments or, as in FeSe and LiFeAs, no magnetic order.", "r²SCAN can give a metal moments that are too large, or that the real one lacks, and can choose the wrong order."], "caution": "The crystal's structure or ground state is in some doubt; see the notes after the results.", "values": {"plasma_frequency_eV": 2.93, "rms_fermi_velocity_1e5_m_per_s": 3.24, "resistivity_times_mean_free_path_1e-16_ohm_m2": 20.4, "lowest_plasma_frequency_eV": 2.0, "highest_plasma_frequency_eV": 3.61, "resistivity_times_mean_free_path_along_best_axis_1e-16_ohm_m2": 14.3, "resistivity_times_mean_free_path_along_worst_axis_1e-16_ohm_m2": 38.6}, "structure": {"cell": {"a": 3.841, "b": 3.681, "c": 6.251, "beta": 96.36}, "sites": [["Fe", "2e", 0.2229, 0.25, 0.0008], ["Pd", "2e", 0.6982, 0.25, 0.6603], ["As", "2e", 0.761, 0.25, 0.2595]], "relaxed_in": "r²SCAN", "starting_structure": "a calculated one from the Alexandria database"}, "ground_state": {"method": "r²SCAN", "program": "dft", "energy_above_hull_meV_per_atom": 51, "magnetic_order": "antiferromagnetic"}, "notes_on_the_results": {"notes": ["The plasma frequency is 3.61 eV along b, 2.94 at 2° from a and 2.00 at 2° from the normal to the ab plane, with a root mean square of 2.93. On their own k-mesh, these sums have 0.46 states per eV and atom at the Fermi level.", "The resistivity times λ is 14.3 × 10⁻¹⁶ Ω m² along b, 19.5 along a and 38.6 normal to the ab plane, with a harmonic mean of 20.4.", "The remaining notes are on the crystal's structure and ground state.", "The crystal's relaxation began in space group P4/nmm with 6 atoms in the primitive cell, and didn't keep that symmetry.", "Another structure of this formula, one built by analogy in space group P-62m, lies 9 meV per atom below the crystal.", "Against the structure on which the magnetic orders were first compared, the lowest one's relaxation strains the crystal by up to 6.0% and shifts atoms by up to 0.24 Å."]}, "run_times": {"this_property": ["r²SCAN single point with band energies, 6 runs (12 atoms, 512 k-points, spin-polarised): from 36 s (bands at 125 k-points) to 73 s (bands at 320 k-points) on 16 vCPUs, summing to 5.2 min.", "BoltzTraP2, band interpolation and Boltzmann transport, 3 runs (12 atoms, 10 bands): from 4 s (125 irreducible k-points) to 6 s (854 irreducible k-points) on 4 vCPUs (Intel Xeon), summing to 14 s.", "Together these used 83 vCPU-minutes."]}}